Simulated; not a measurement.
{"formula": "PrZn2Al2", "space_group": "I4/mmm", "property": "Raman spectrum", "method": {"name": "harmonic modes at Γ, from force constants by perturbation theory in r²SCAN", "program": "Our DFT code, with our own scripts for the modes and their symmetries", "known_error": "In our tests on 8 metals, half of 23 measured Raman lines were met within 2.1%, but three were 13 to 15% off."}, "notes": ["The lines' areas aren't calculated.", "The k-points can move a metal's low modes far: in our tests a denser mesh raised one by half in one metal, and made a large imaginary one real in another.", "Our tests of these vibrations against measurement had no crystal with a partly filled 4f shell in the core.", "The remaining notes are on the crystal's structure and ground state.", "Pr is calculated as trivalent, with its 4f electrons held in the core, so their moment and levels are left out. Its PAW file is pslibrary's, regenerated with an added f projector that was set by agreement with VASP."], "caution": "Some of these results are doubtful; see the notes after them.", "values": {"lines_allowed_by_symmetry": 4, "strongest_line_cm-1": null, "strongest_line_percent_of_area": null, "strongest_line_efficiency_1e-9_per_cm_per_sr": null, "total_efficiency_1e-9_per_cm_per_sr": null, "lines": [{"frequency_cm-1": 112, "symmetry": "Eg", "kinetic_energy_and_motion": "Zn 87%"}, {"frequency_cm-1": 223, "symmetry": "A1g", "kinetic_energy_and_motion": "Zn 100%"}, {"frequency_cm-1": 250, "symmetry": "B1g", "kinetic_energy_and_motion": "Al 100%"}, {"frequency_cm-1": 278, "symmetry": "Eg", "kinetic_energy_and_motion": "Al 87%"}], "optical_modes_by_where_symmetry_allows_them": {"Raman": "A1g + B1g + 2Eg", "infrared": "2A2u + 2Eu"}}, "structure": {"cell": {"a": 4.201, "c": 10.891}, "sites": [["Pr", "2a", 0, 0, 0], ["Zn", "4e", 0, 0, 0.3878], ["Al", "4d", 0, 0.5, 0.25]], "relaxed_in": "r²SCAN", "starting_structure": "a measured one from the Crystallography Open Database"}, "ground_state": {"method": "r²SCAN", "program": "our DFT code", "energy_above_hull_meV_per_atom": 0, "magnetic_order_without_4f_moments": "none"}, "notes_on_the_results": {"notes": ["In r²SCAN the crystal has no gap, so any laser would be in resonance.", "A separate calculation of its harmonic spectrum, by frozen waves, found no imaginary mode at its own wavevectors."]}, "run_times": {"this_property": ["Our DFT code, r²SCAN DFPT Γ-point phonons with their ground state (5 atoms, 864 k-points): 89 s on 16 vCPUs (Intel Xeon)."]}}